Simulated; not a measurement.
{"formula": "Hf2ZrRh3", "space_group": "P-3m1", "property": "plasma frequency and Fermi velocity", "method": {"name": "r²SCAN", "program": "The DFT code and BoltzTraP2 26.3.1", "known_error": "In our tests on 28 metals, its plasma frequencies missed the measured ones by 13% in the median and were mostly too high, most of all in the magnets Fe and FeSn, at 1.7 and 2.6 times the measured."}, "notes": ["BoltzTraP2 interpolated the bands from 1676 irreducible k-points. The sums over the Fermi surface are at 300 K, without spin–orbit coupling. The plasma frequency is Drude's, unscreened. All electrons are taken to have one mean free path λ, which isn't calculated. Correlations that make electrons heavier are left out."], "structure": {"cell": {"a": 4.565, "c": 5.809}, "sites": [["Hf", "2d", "1/3", "2/3", 0.3275], ["Zr", "1a", 0, 0, 0], ["Rh", "1b", 0, 0, 0.5], ["Rh", "2d", "1/3", "2/3", 0.7934]], "relaxed_in": "r²SCAN", "starting_structure": "a calculated one from the Alexandria database"}, "values": {"plasma_frequency_eV": 4.48, "rms_fermi_velocity_1e5_m_per_s": 4.2, "resistivity_times_mean_free_path_1e-16_ohm_m2": 11.0, "lowest_plasma_frequency_eV": 4.24, "highest_plasma_frequency_eV": 4.93, "resistivity_times_mean_free_path_along_best_axis_1e-16_ohm_m2": 9.28, "resistivity_times_mean_free_path_along_worst_axis_1e-16_ohm_m2": 12.2}, "ground_state": {"method": "r²SCAN", "program": "dft", "energy_above_hull_meV_per_atom": 79, "magnetic_order": "none"}, "notes_on_the_results": {"notes": ["The plasma frequency is 4.24 eV in the ab plane and 4.93 along c, with a root mean square of 4.48. On their own k-mesh, these sums have 0.76 states per eV and atom at the Fermi level.", "The resistivity times λ is 12.2 × 10⁻¹⁶ Ω m² in the ab plane and 9.28 along c, with a harmonic mean of 11.0."]}, "run_times": {"this_property": ["r²SCAN single point with band energies, 2 runs (6 atoms, 525 k-points): 30 s (bands at 94 k-points) and 42 s (bands at 231 k-points) on 4 vCPUs (Intel Xeon).", "r²SCAN single point with band energies, 5 runs (6 atoms, 525 k-points): from 8 s (bands at 606 k-points) to 15 s (bands at 1,676 k-points) on 16 vCPUs, summing to 54 s.", "BoltzTraP2, band interpolation and Boltzmann transport, 4 runs (6 atoms, 5 bands): from 6 s (231 irreducible k-points) to 19 s (1,676 irreducible k-points) on 4 vCPUs (AMD EPYC), summing to 42 s.", "Together these used 22 vCPU-minutes."]}}